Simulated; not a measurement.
{"formula": "CaGe3S4", "space_group": "Cmcm", "property": "Seebeck coefficient against doping and temperature", "of": {"carriers": "electrons"}, "method": {"name": "Boltzmann equation at a constant relaxation time, on HSE06's bands with spin–orbit coupling, as our own script fitted them to its levels and r²SCAN's", "program": "The DFT code and BoltzTraP2 26.3.1", "known_error": "In our tests on 16 doped crystals with gaps under 1 eV in r²SCAN, it missed 66 measured coefficients by 20 μV/K in the median, and nine in ten by under 70. Our checks add no k-points between the lines that a note describes, so a value can occasionally be off by several times what they show, above all where many bands cross near an edge, as in a supercell."}, "notes": ["Each mass is that of one parabolic band with as many electrons and the same conductivity or Seebeck coefficient.", "The values without an axis are for grains of all orientations side by side.", "While one sign of carrier conducts, the coefficient depends on how the relaxation time changes with energy, and not on its length. The second set of values has scattering in proportion to the density of states, which in doped crystals missed measurements by more, nearly always falling short, and sometimes had the wrong sign.", "Doping only moves the Fermi level in the static crystal's bands, which is crude at 10²¹ per cm³. Phonon drag and polarons are left out, and whether the crystal can be so doped or so heated isn't calculated."], "caution": "Some of these results are doubtful; see the notes after them.", "values": {"net_doping_per_cm3": [1e+18, 1e+19, 1e+20, 1e+21], "seebeck_coefficient_microvolt_per_K": {"300 K": [-391, -206, -88, -59], "600 K": [-536, -344, -194, -102], "900 K": [-642, -449, -272, -133]}, "seebeck_coefficient_with_scattering_by_density_of_states_microvolt_per_K": {"300 K": [-324, null, -10, -41], "600 K": [-426, -232, -67, -52], "900 K": [-492, -308, -131, -65]}, "seebeck_coefficient_by_axis_microvolt_per_K": {"a": {"300 K": [-401, -223, -164, -69], "600 K": [-645, -454, -293, -117], "900 K": [-733, -538, -345, -152]}, "b": {"300 K": [-392, -210, -123, -65], "600 K": [-586, -395, -248, -112], "900 K": [-692, -500, -316, -146]}, "c": {"300 K": [-390, -204, -73, -49], "600 K": [-512, -318, -159, -86], "900 K": [-603, -410, -233, -114]}}, "conductivity_over_relaxation_time_1e18_per_ohm_m_s": {"300 K": [0.11, 1.0, 7.8, 55], "600 K": [0.082, 0.8, 6.9, 55], "900 K": [0.067, 0.67, 6.3, 54]}, "conductivity_over_relaxation_time_by_axis_1e18_per_ohm_m_s": {"a": {"300 K": [0.02, 0.19, 2.1, 47], "600 K": [0.025, 0.26, 3.0, 46], "900 K": [0.034, 0.35, 3.7, 46]}, "b": {"300 K": [0.039, 0.37, 3.2, 43], "600 K": [0.036, 0.36, 3.6, 43], "900 K": [0.039, 0.39, 3.9, 42]}, "c": {"300 K": [0.26, 2.5, 18, 75], "600 K": [0.18, 1.8, 14, 75], "900 K": [0.13, 1.3, 11, 73]}}, "undoped_seebeck_coefficient_microvolt_per_K": {"600 K": 169, "900 K": 117}, "undoped_seebeck_coefficient_with_scattering_by_density_of_states_microvolt_per_K": {"600 K": 646, "900 K": 512}, "undoped_seebeck_coefficient_by_axis_microvolt_per_K": {"a": {"600 K": 227, "900 K": -7}, "b": {"600 K": 488, "900 K": 253}, "c": {"600 K": null, "900 K": 91}}, "undoped_conductivity_over_relaxation_time_1e18_per_ohm_m_s": {"600 K": 8.8e-05, "900 K": 0.006}, "undoped_conductivity_over_relaxation_time_by_axis_1e18_per_ohm_m_s": {"a": {"600 K": 3e-05, "900 K": 0.0027}, "b": {"600 K": 6.2e-05, "900 K": 0.0045}, "c": {"600 K": 0.00017, "900 K": 0.011}}, "undoped_carriers_of_each_sign_per_cm3": {"600 K": 430000000000000.0, "900 K": 3.4e+16}, "fermi_level_above_the_conduction_band_bottom_eV": {"300 K": [-0.05, 0.02, 0.14, 0.32], "600 K": [-0.17, -0.05, 0.09, 0.31], "900 K": [-0.34, -0.16, 0.03, 0.29]}, "conductivity_mass_in_electron_masses": {"300 K": [0.27, 0.28, 0.36, 0.51], "600 K": [0.34, 0.35, 0.41, 0.51], "900 K": [0.42, 0.42, 0.45, 0.53]}, "seebeck_mass_in_electron_masses": {"300 K": [0.45, 0.47, 0.67, 2.0], "600 K": [0.7, 0.73, 0.98, 1.8], "900 K": [1.1, 1.1, 1.3, 1.7]}, "highest_power_factor_over_relaxation_time_1e10_W_per_m_K2_s": {"300 K": 20, "600 K": 57, "900 K": 95}, "doping_at_that_power_factor_per_cm3": {"300 K": 8e+20, "600 K": 9e+20, "900 K": 1e+21}, "seebeck_coefficient_at_that_power_factor_microvolt_per_K": {"300 K": -68, "600 K": -108, "900 K": -133}, "with_a_coefficient_of_at_least_100_microvolt_per_K": {"highest_power_factor_over_relaxation_time_1e10_W_per_m_K2_s": {"300 K": 5.4}, "doping_at_that_power_factor_per_cm3": {"300 K": 6e+19}, "seebeck_coefficient_at_that_power_factor_microvolt_per_K": {"300 K": -100}}, "gap_of_these_bands_eV": 1.1}, "structure": {"cell": {"a": 7.726, "b": 8.244, "c": 11.128}, "sites": [["Ca", "4c", 0, 0.2416, 0.25], ["Ge", "4c", 0, 0.7813, 0.25], ["Ge", "8e", 0.2794, 0, 0], ["S", "8f", 0, 0.2879, 0.5033], ["S", "8g", 0.2364, 0.9798, 0.25]], "relaxed_in": "r²SCAN", "starting_structure": "a calculated one from the Open Quantum Materials Database"}, "ground_state": {"method": "r²SCAN", "program": "dft", "energy_above_hull_meV_per_atom": 122, "magnetic_order": "none"}, "notes_on_the_results": {"notes": ["The bands are r²SCAN's, corrected by a fit to HSE06's own levels at 37 k-points. Near the edges the fit misses a point that is left out of it by about 3 meV, on average.", "The bands have a gap of 1.10 eV, against a gap of 0.78 eV in r²SCAN with spin–orbit coupling.", "Within 0.3 eV of their bottom, the conduction bands have minima at the zone-boundary point k = (0, 1, 0) (one valley), at the zone-boundary point k = (0, 1, 0) (one valley, 0.16 eV higher) and at the zone-boundary point k = (0, 1, 0) (one valley, 0.25 eV higher). Here k is in the reciprocal axes of the conventional cell. Valleys with a barrier of under 15 meV between them count as one. Where two bands cross, the interpolation can make the crossing look like a valley.", "The sums count the calculated bands' states within 1.2 eV of the band edges, with BoltzTraP2's limit on the Fermi function's argument (fd._FD_XMAX) set to 60. For the second set, our script finds the mean squared velocity at each energy in bins of 0.005 meV, on up to eight randomly shifted k-meshes.", "BoltzTraP2 interpolated the bands from 1,400 k-points that symmetry leaves distinct, and misses further points near the edges by about 1 meV. The crystal's lattice planes lie up to 11.1 Å apart, so each k-point near a band edge was put on a line of 12 across the zone, at right angles to those planes. As a check, the sums were repeated with lines of half as many, and with a Fourier series that is smoother from one line to the next, each time with other random shifts. That changes the given tables of Seebeck coefficients and conductivities by 4% or less, with a coefficient's size taken as at least 86 μV/K and at most 500. Any that it changes by over 5%, or doesn't give, is null, as is an axis's coefficient wherever its conductivity is. So is any mass or power factor that rests on one, or itself changes by over 10%, or whose best doping isn't settled.", "At 900 K and light doping, the undoped crystal's own electrons and holes shrink the second set's values. Those values then hang on the gap.", "The undoped values hang on the gap, and the coefficient above all on the assumption that electrons and holes have the same relaxation time. At 600 and 900 K they hold only for a perfect crystal, since a real one's defects can outnumber so few carriers. At 300 K so few carriers cross the gap that they aren't given.", "The highest power factor is sought among the dopings of 10¹⁷ to 10²¹ per cm³ that give the coefficient the carriers' own sign, and leave the Fermi level within 0.5 eV of the gap. At 900 K it is still rising at one of those limits. At 300 K its coefficient is under 100 μV/K in size, so the carriers' own conduction of heat would leave a poor thermoelectric.", "The remaining notes are on the crystal's structure and ground state.", "At its size, the gap in r²SCAN is typically 20 to 40% too narrow, by our tests, and can be under half the real one."]}, "run_times": {"this_property": ["r²SCAN+SOC single point with band energies, 10 runs (16 atoms, 75 k-points): from 8 s (bands at 4 k-points) to 1.7 min (bands at 68 k-points) on 16 vCPUs, summing to 9.2 min.", "Gaussian-process model of a hybrid's correction to the bands, 3 runs: 2 to 3 s each on 4 vCPUs (AMD EPYC), summing to 7 s.", "HSE06+SOC single point with band energies, 3 runs (16 atoms, 16 k-points, light settings): from 98 s to 2.8 min (both of those: bands at 9 k-points) on 32 vCPUs (Intel Xeon), summing to 6.4 min.", "r²SCAN+SOC single point with band energies, 12 runs (16 atoms, 75 k-points): from 39 s (bands at 85 k-points) to 2.9 min (bands at 84 k-points) on 16 vCPUs (Intel Xeon), summing to 19 min.", "BoltzTraP2, band interpolation and Boltzmann transport, 3 runs (16 atoms, 14 bands): from 27 s to 60 s (both of those: 1,400 irreducible k-points) on 4 vCPUs (AMD EPYC), summing to 2.1 min.", "BoltzTraP2, band interpolation and search for valleys (16 atoms, 14 bands, 390 irreducible k-points): 10 s on 4 vCPUs (AMD EPYC).", "Together these used 11 vCPU-hours."]}}